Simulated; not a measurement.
{"formula": "TmPtSb", "space_group": "F-43m", "property": "electronic permittivity and Born charges", "method": {"name": "HSE06 perturbation theory, with the ions held, on the structure from r²SCAN", "program": "our DFT code", "known_error": "In our tests of HSE06 on 19 crystals without moments, the electronic permittivity was typically 2% from the measured one, and at worst 35% too low, but no tested crystal had 4f in the core."}, "notes": ["The indices and the reflectance, at normal incidence, hold well below the gap and above the vibrations, and the polarisability is by Clausius and Mossotti's relation.", "The structure's stability wasn't tested in HSE06.", "The remaining notes are on the crystal's structure and ground state.", "Tm is calculated as trivalent, with its 4f electrons held in the core, so their moment and levels are left out. Its PAW file is pslibrary's, regenerated with an added f projector that was set by agreement with VASP.", "Tm's empty 4f level may really lie below the conduction band, and narrow the gap.", "The ground state's band edges weren't searched for again with spin–orbit coupling, so its gap with that may be too wide. The ground state's two gaps alone don't show whether spin–orbit coupling has inverted the bands.", "With spin–orbit coupling a gap in r²SCAN is usually too narrow, unless the bands are inverted, so it needn't be nearer the real one than the gap without.", "The ground state's values with spin–orbit coupling are our DFT code's without it, plus the changes that VASP finds in r²SCAN, since our DFT code can't add it with our PAW files that hold 4f electrons in the core."], "caution": "Some of these results are doubtful; see the notes after them.", "values": {"electronic_permittivity": 16.0, "refractive_index": 4.0, "principal_refractive_indices": [4.001, 4.001, 4.001], "birefringence": 0.0, "reflectance_below_the_gap": 0.36, "electronic_polarisability_Å3_per_formula_unit": 13.7, "electronic_permittivity_tensor": [[16.0, 0, 0], [0, 16.0, 0], [0, 0, 16.0]], "born_charges_e": [{"site": "Tm", "mean": 1.96}, {"site": "Pt", "mean": -2.02}, {"site": "Sb", "mean": 0.07}]}, "structure": {"cell": {"a": 6.511}, "sites": [["Tm", "4a", 0, 0, 0], ["Pt", "4c", 0.25, 0.25, 0.25], ["Sb", "4b", 0.5, 0.5, 0.5]], "relaxed_in": "r²SCAN", "starting_structure": "a calculated one from the Materials Project"}, "ground_state": {"method": "r²SCAN", "program": "our DFT code", "energy_above_hull_meV_per_atom": 0, "magnetic_order_without_4f_moments": "none"}, "notes_on_the_results": {"notes": ["Where the gap without exact exchange is narrow or closed, as it is here, HSE06's electronic permittivity can be far off.", "Spin–orbit coupling more than halves the gap in r²SCAN, so these values, which leave it out, may be far off.", "The remaining notes are on the crystal's structure and ground state.", "Without spin–orbit coupling, a narrow gap in r²SCAN of a compound of Sb, Te, Hg or Tl can be too wide as well as too narrow."]}, "run_times": {"this_property": ["Our DFT code, HSE06 single point (3 atoms, 5×5×5 k-mesh): 14 s on 16 vCPUs (AMD EPYC).", "Our DFT code, HSE06 DFPT permittivity and Born charges with their ground state (3 atoms, 5×5×5 k-mesh, 8×8×8 non-uniform k-mesh for the field's response in a reduced basis, 3×3×3 k-mesh for the exact exchange in that response): 94 s on 16 vCPUs (AMD EPYC).", "Together these used 29 vCPU-minutes."]}}